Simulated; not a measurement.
{"formula": "K3YF6", "space_group": "P2_1/c", "property": "relaxed structure and ground state", "method": {"name": "r²SCAN0", "program": "dft", "in_general": "The crystal is relaxed with density functional theory in a plane-wave PAW code, using r²SCAN0, a hybrid of r²SCAN with a quarter of exact exchange, with spin. DFT starts from a learned potential's guess (PET-MAD or PET-OMat) where that lies near the starting structure, and from the starting structure too where the guess goes far. A few collinear magnetic orders are tried wherever a moment survives, and the relaxation keeps the starting symmetry unless such an order lowers it. All this is at 0 K, for perfectly ordered crystals, without zero-point energy, spin–orbit coupling, a Hubbard U or long-range dispersion forces. Here r²SCAN relaxes each crystal first and searches its magnetic orders. r²SCAN0 then relaxes it again on a coarser k-mesh, and its energy is corrected to the usual mesh by the change that r²SCAN shows between the two. In HSE06, where we tested it, that leaves an error of about 2 meV per atom in an insulator, and up to 20 in a metal. Where both functionals give a crystal no moments and a gap of over 0.15 eV, and r²SCAN shows that the coarser mesh displaces its structure, that is corrected in the same way."}, "structure": {"cell": {"a": 6.274, "b": 6.543, "c": 10.797, "beta": 124.2}, "sites": [["K", "2a", 0, 0, 0], ["K", "4e", 0.2226, 0.0548, 0.7428], ["Y", "2d", 0.5, 0, 0.5], ["F", "4e", 0.171, 0.1789, 0.4493], ["F", "4e", 0.2506, 0.7332, 0.4225], ["F", "4e", 0.3968, 0.0641, 0.2758]], "relaxed_in": "r²SCAN0", "starting_structure": "a calculated one from the Materials Project", "before_relaxation": {"space_group": "P2_1/c", "cell": {"a": 6.282, "b": 6.567, "c": 10.779, "beta": 124.17}, "sites": [["K", "2a", 0, 0, 0], ["K", "4e", 0.2237, 0.0563, 0.7431], ["Y", "2d", 0.5, 0, 0.5], ["F", "4e", 0.1695, 0.1776, 0.4501], ["F", "4e", 0.252, 0.7318, 0.4235], ["F", "4e", 0.3944, 0.0634, 0.2741]]}}, "values": {"volume_Å3_per_atom": 18.33, "density_g_per_cm3": 2.9, "formation_energy_eV_per_atom": -3.647, "band_gap_eV": 9.98, "least_direct_gap_eV": 10.08, "magnetic_order": "none"}, "notes_on_the_results": {"notes": ["Relaxed K₃YF₆: space group P2_1/c, 20 atoms in the primitive cell, 18.33 Å³ per atom, 2.90 g/cm³", "Neighbours: K1 has 6 F (2 at 2.55, 2 at 2.63 and 2 at 2.64 Å) [KF₆ octahedron, angles 82 to 98°]. K2 has 8 F at 2.62 to 3.45 Å [1 more F at 3.86 Å]. Y has 6 F (2 at 2.16 and 4 at 2.17 Å) [YF₆ octahedron]. F1 has 1 Y at 2.16 Å and 4 K (2 at 2.55 to 2.64 and 2 at 2.99 to 3.11 Å). F2 has 1 Y at 2.17 Å and 4 K (2 at 2.64, 1 at 2.82 and 1 at 3.45 Å). F3 has 1 Y at 2.17 Å and 3 K (1 at 2.62, 1 at 2.63 and 1 at 2.66 Å). The shortest K–K distance is 3.63 Å and K–Y 3.71 Å.", "Formation energy: −3.647 eV per atom, from bcc K (space group Im-3m), hcp Y (space group P6_3/mmc, antiferromagnetic in the lowest state that our search found in r²SCAN0, unlike the real metal) and F₂ molecules.", "Magnetism: no moments.", "r²SCAN had relaxed the crystal to 18.48 Å³ per atom.", "Band gap (r²SCAN0): 9.98 eV, indirect, from the zone-boundary point k = (0.5, 0, 0) to Γ. The least direct gap is 10.08 eV, at Γ. On this structure r²SCAN's gap is 7.45 eV, and its least direct gap is 7.55 eV. Here k is in the reciprocal axes of the conventional cell."]}, "run_times": {"this_calculation": ["r²SCAN single point, 2 runs (20 atoms): 5 s (8 k-points) and 13 s (24 k-points, spin-polarised) on 4 vCPUs (AMD EPYC).", "r²SCAN single point, 2 runs (20 atoms, 96 k-points): 6 s each on 16 vCPUs (AMD EPYC).", "r²SCAN relaxation (20 atoms, 24 k-points, 4 steps): 4 s on 16 vCPUs (AMD EPYC).", "r²SCAN0 relaxation (20 atoms, 8 k-points, 4 steps): 21 s on 16 vCPUs (AMD EPYC).", "r²SCAN single point with band energies, 2 runs (20 atoms, 24 k-points): 6 s (bands at 34 k-points) and 8 s (bands at 85 k-points) on 16 vCPUs (AMD EPYC).", "r²SCAN0 single point with band energies (20 atoms, 18 k-points, bands at 3 k-points): 23 s on 16 vCPUs (AMD EPYC).", "Together these used 21 vCPU-minutes."]}}